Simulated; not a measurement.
{"formula": "AgInGaSn", "space_group": "Pmm2", "property": "optical response and colour of a metal", "method": {"name": "r²SCAN", "program": "dft", "known_error": "In our tests on 21 metals, its reflectance near 633 nm missed the measured one by 4 percentage points in the median, but by 19 to 28 in copper, TiN and AuAl₂, and in an earlier test by 38 in VN."}, "notes": ["The spectrum is that of independent particles, without local fields or spin–orbit coupling. The free electrons' damping isn't calculated, but taken as 0.1 eV. The transitions between bands are smeared by 0.1 eV, and their lifetimes, which would smooth peaks and dips, are left out.", "A reflectance is a flat surface's at normal incidence, and the colour is that of its mirror reflection in daylight. They and ε are means over polarisations. The film is free-standing and has that mean ε, and the sunlight is AM1.5G. The sphere is far smaller than the wavelength, and a value for a range is a mean over photon energy.", "r²SCAN puts the filled d bands of Ag too high, so any transitions from them begin too low, in a true metal by some tenths of an eV.", "The lowest plasmon is taken as the first energy at which ε₁ rises through zero with an ε₂ under 2, or under 5 if that zero is sharp. The strongest peak of energy loss can lie far higher. Over 8 eV ε₁ often grazes zero, so the plasmon can be many eV wide, and another zero could have counted. Its energy hasn't been tested against measurement.", "The remaining notes are on the crystal's structure and ground state.", "r²SCAN puts grey tin, the reference for Sn, about 0.1 eV per atom too far below white tin, the metal (against the real difference in Mehl et al., arXiv:2010.07168). So a metal's formation energy can be about 0.1 eV too high for each Sn atom, as our fit to measured intermetallics also finds, with a wide scatter. That changes its energy above the hull only where elemental Sn is a competing phase."], "structure": {"cell": {"a": 3.035, "b": 3.306, "c": 8.766}, "sites": [["Ag", "1a", 0, 0, 0], ["In", "1d", 0.5, 0.5, 0.2306], ["Ga", "1d", 0.5, 0.5, 0.8115], ["Sn", "1c", 0.5, 0, 0.5378]], "relaxed_in": "r²SCAN", "starting_structure": "a calculated one from the Alexandria database"}, "values": {"unscreened_plasma_energy_of_free_electrons_eV": 8.02, "least_unscreened_plasma_energy_over_polarisations_eV": 7.55, "polarisation_of_plasmon_and_onset": "along b", "lowest_plasmon_eV": 11.93, "interband_onset_eV": null, "reflectance_percent": {"450 nm": 83, "550 nm": 82, "633 nm": 84, "650 nm": 84}, "permittivity_at_633_nm": {"ε1": -35, "ε2": 23}, "interband_ε2": {"0.5 eV": 97, "0.75 eV": 78, "1 eV": 57, "1.25 eV": 53, "1.5 eV": 43, "2 eV": 20, "3 eV": 6.8, "5 eV": 2.8}, "plasmonic_quality_−ε1/ε2_at_633_nm": 1.5, "colour_CIELAB": {"L*": 93, "a*": 1, "b*": -1, "C*": 2}, "sunlight_absorbed_by_an_opaque_piece_percent": 17, "daylight_through_a_10_nm_film_percent": 14, "width_of_hyperbolic_range_eV": 0.0, "absorption_of_a_small_sphere_in_water_um2_per_um3": {"400 to 700 nm": 6.6, "700 to 1350 nm": 1.7}, "mean_interband_ε2_from_800_to_2500_nm": 64}, "ground_state": {"method": "r²SCAN", "program": "dft", "energy_above_hull_meV_per_atom": 95, "magnetic_order": "none"}, "notes_on_the_results": {"notes": ["The free electrons' plasma energy is 8.02 eV (7.6 along a, 8.7 along b and 7.8 along c). The plasmon is given for light polarised along b, where the crystal conducts best. With the transitions between bands, the lowest plasmon lies at 11.93 eV, where that polarisation's ε₁ rises through zero and ε₂, with the free electrons' part, is 0.56.", "For light polarised along b, the ε₂ of the transitions between bands is already over 1 at 0.3 eV, the lowest energy that is looked at, so no onset is given. A clear window, in which it stays under 1 just above the plasmon, is looked for only where the plasmon lies under 5 eV.", "At 633 nm, depending on the polarisation, it reflects 80% along a, 87% along b and 85% along c, a contrast of 7 points.", "The absorption of a small sphere of it in water has no strong, clear peak between 0.5 and 5 eV, but rises to 129 μm² per μm³ by 5 eV. The sphere's plasmon needs ε₁ near −3.5 and a small ε₂.", "The remaining notes are on the crystal's structure and ground state.", "The crystal's relaxation began in space group P1 with 4 atoms in the primitive cell, and ended within 0.03 Å of the higher symmetry of space group Pmm2."]}, "run_times": {"this_property": ["r²SCAN single point with independent-particle optics (4 atoms, 616 k-points, 308-point k-mesh for the optics, 57 bands, k·p interpolation between the k-points): 92 s on 4 vCPUs (AMD EPYC)."]}}